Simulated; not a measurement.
{"formula": "SnOF2", "space_group": "P2_1", "property": "refractive index and optical absorption", "method": {"name": "r²SCAN by independent particles, moved to HSE06's gap, without excitons, local fields, phonons or spin–orbit coupling", "program": "dft", "known_error": "In our tests on 54 crystals with direct gaps over 1.2 eV, it missed the refractive index measured below the gap by 3% on average, while Abbe numbers were about a quarter too high, and absorption near the edge was often only half the measured."}, "notes": ["The onsets share the error of HSE06's gap. In our tests on 31 oxides and halides of Zn, Cd, Ga, In, Ge, Sn or Sb, HSE06's gap was nearly always narrower than the measured one, by 0.55 eV on average.", "The remaining notes are on the crystal's structure and ground state.", "The gap of an oxide of Zn, Cd, In or tetravalent Sn in r²SCAN is often half the real one."], "structure": {"cell": {"a": 4.975, "b": 7.377, "c": 5.576, "beta": 101.3}, "sites": [["Sn", "2a", -0.0046, 0, 0.1776], ["Sn", "2a", 0.4702, 0.2118, 0.5755], ["O", "2a", 0.2015, 0.282, 0.7665], ["O", "2a", 0.3336, 0.9536, 0.4592], ["F", "2a", 0.2017, 0.2485, 0.2446], ["F", "2a", 0.2265, 0.6347, 0.6085], ["F", "2a", 0.2335, 0.9333, 0.9603], ["F", "2a", 0.2707, 0.6013, 0.1252]], "relaxed_in": "r²SCAN", "starting_structure": "a calculated one from the Open Quantum Materials Database"}, "values": {"refractive_index_at_long_wavelengths": 1.71, "electronic_permittivity": 2.94, "refractive_index_at_589_nm": 1.75, "refractive_index_at_589_nm_by_polarisation": {"at 30° from c": 1.71, "at 19° from a": 1.77, "along b": 1.77}, "birefringence_at_long_wavelengths": 0.058, "birefringence_at_589_nm": 0.064, "abbe_number": 26, "onset_of_direct_absorption_at_1_per_μm_eV": 3.41, "onset_above_band_gap_eV": 0.26, "onset_of_direct_absorption_at_10_per_μm_eV": 4.98, "direct_absorption_at_589_nm_per_μm": 0, "efficiency_of_an_ideal_solar_cell_0.5_μm_thick_by_direct_absorption_percent": 1.8}, "ground_state": {"method": "r²SCAN", "program": "dft", "energy_above_hull_meV_per_atom": 111, "magnetic_order": "none"}, "notes_on_the_results": {"notes": ["Every transition is moved up by 1.12 eV, which makes the least direct gap 3.24 eV, as in HSE06. The band gap in HSE06 is 3.15 eV, and without phonons nothing is absorbed between the two.", "The transition across r²SCAN's least direct gap, at Γ, is weak: its Kane energy 2|p|²/m is 0.56 eV, as a mean over polarisations. That is summed over the 2 transitions within about 0.03 eV of the lowest. No transition at that point up to 3.0 eV higher has a mean Kane energy of 1 eV.", "Some polarisation reaches 1 per μm at 3.28 eV, and at 3.53 eV all of them do, a spread of 0.24 eV. The first polarisation lies at 39° from c and the last along b, 90° apart.", "Up to 10 eV, the mean ε₂, smoothed by 0.1 eV, has peaks of 1.5 at 7.9 eV and 1.7 at 8.9 eV.", "Sunlight (AM1.5G) offers 1.2 mA/cm² above the band gap of 3.15 eV, of which a film 500 nm thick on a mirror, with no reflection at its front, absorbs 0.7 by direct transitions. With only the radiative loss of a perfect absorber with that gap, a film's efficiency would be 1.8%."]}, "run_times": {"this_property": ["HSE06 single point with band energies (16 atoms, 48 k-points, bands at 4 k-points): 22 s on 16 vCPUs (AMD EPYC).", "r²SCAN single point with independent-particle optics (16 atoms, 90 k-points, 45-point k-mesh for the optics, 114 bands, k·p interpolation between the k-points): 55 s on 4 vCPUs (AMD EPYC).", "r²SCAN single point with independent-particle optics (16 atoms, 90 k-points, 1 k-point for the optics, 23 empty bands): 19 s on 4 vCPUs (AMD EPYC).", "Together these used 11 vCPU-minutes."]}}